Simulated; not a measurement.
{"formula": "TiTaW3", "space_group": "Cm", "property": "plasma frequency and Fermi velocity", "method": {"name": "r²SCAN", "program": "The DFT code and BoltzTraP2 26.3.1", "known_error": "In our tests on 28 metals, its plasma frequencies missed the measured ones by 13% in the median and were mostly too high, most of all in the magnets Fe and FeSn, at 1.7 and 2.6 times the measured."}, "notes": ["BoltzTraP2 interpolated the bands from 8443 irreducible k-points. The sums over the Fermi surface are at 300 K, without spin–orbit coupling. The plasma frequency is Drude's, unscreened. All electrons are taken to have one mean free path λ, which isn't calculated. Correlations that make electrons heavier are left out."], "values": {"plasma_frequency_eV": 4.32, "rms_fermi_velocity_1e5_m_per_s": 3.96, "resistivity_times_mean_free_path_1e-16_ohm_m2": 11.8, "lowest_plasma_frequency_eV": 4.17, "highest_plasma_frequency_eV": 4.5, "resistivity_times_mean_free_path_along_best_axis_1e-16_ohm_m2": 11.2, "resistivity_times_mean_free_path_along_worst_axis_1e-16_ohm_m2": 12.9}, "structure": {"cell": {"a": 13.115, "b": 4.528, "c": 5.54, "beta": 97.91}, "sites": [["Ti", "2a", 0, 0, 0], ["Ti", "2a", 0.3913, 0, 0.7956], ["Ta", "2a", 0.1947, 0, 0.3963], ["Ta", "2a", 0.7945, 0, 0.0961], ["W", "2a", 0.1929, 0, 0.8941], ["W", "2a", 0.4006, 0, 0.2976], ["W", "2a", 0.5912, 0, 0.198], ["W", "2a", 0.5965, 0, 0.7004], ["W", "2a", 0.7971, 0, 0.5969], ["W", "2a", 0.9905, 0, 0.5019]], "relaxed_in": "r²SCAN", "starting_structure": "a calculated one from the Alexandria database"}, "ground_state": {"method": "r²SCAN", "program": "dft", "energy_above_hull_meV_per_atom": 36, "magnetic_order": "none"}, "notes_on_the_results": {"notes": ["The plasma frequency is 4.50 eV at 2° from c, 4.27 along b and 4.17 at 2° from the normal to the bc plane, with a root mean square of 4.32. On their own k-mesh, these sums have 0.74 states per eV and atom at the Fermi level.", "The resistivity times λ is 11.2 × 10⁻¹⁶ Ω m² at 5° from the normal to the ab plane, 11.5 along b and 12.9 at 5° from a, with a harmonic mean of 11.8."]}, "run_times": {"this_property": ["r²SCAN single point with band energies, 16 runs (10 atoms, 288 k-points): from 13 s (bands at 138 k-points) to 61 s (bands at 1,403 k-points) on 16 vCPUs (AMD EPYC), summing to 10 min.", "BoltzTraP2, band interpolation and Boltzmann transport, 4 runs (10 atoms, 8 bands): from 4 s (138 irreducible k-points) to 32 s (2,807 irreducible k-points) on 4 vCPUs (AMD EPYC), summing to 50 s.", "BoltzTraP2, band interpolation and Boltzmann transport (10 atoms, 8 bands, 8,443 irreducible k-points): 4.2 min on 32 vCPUs (AMD EPYC).", "Together these used 5.0 vCPU-hours."]}}